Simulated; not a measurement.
{"formula": "AgNO3", "space_group": "R3c", "property": "point defect", "of": {"defect": "Sr on Ag's site"}, "method": {"name": "HSE06 supercell at one k-point, with the atoms held where r²SCAN left them after a search in PBEsol, and corrected for its size", "program": "VASP 6.6.1, with our DFT code for the band gap and the permittivities, and pydefect 0.10.1 for the correction"}, "notes": ["Charges from +1 to −1 were calculated, in a supercell of 60 atoms whose images lie 9.6 Å apart. There, at one mean-value k-point, away from Γ, VASP relaxed eleven defect structures with PBEsol, and then, with r²SCAN, the best at each charge that the defect held. A relaxation stops, often at its first step in the second functional, once it is predicted to gain under 4 meV more in the first or 8 meV in the second, and that gain is counted. One that runs out of steps may have up to 50 meV left. The size correction (after Kumagai and Oba) uses a static permittivity of 7.4 to 7.5 by axis.", "Only the nearest neighbours are listed, so longer bonds may be left out.", "The remaining notes are on the crystal's structure and ground state.", "r²SCAN puts Cu's and Ag's filled d levels too high, so such a compound's gap is typically 0.8 to 1.5 eV too narrow, and can close."], "caution": "Some of these results are doubtful; see the notes after them.", "structure": {"cell": {"a": 5.155, "c": 16.388}, "sites": [["Ag", "6a", 0, 0, 0], ["N", "6a", 0, 0, 0.2246], ["O", "18b", 0.1263, 0.3981, 0.3907]], "relaxed_in": "r²SCAN", "starting_structure": "a calculated one from the Materials Project"}, "values": {"host_band_gap_eV": 3.58, "stable_charges": [1, 0, -1], "transition_levels": [{"charges": "+1/0", "above_valence_band_eV": 2.98, "below_conduction_band_eV": 0.6}, {"charges": "0/-1", "above_valence_band_eV": 3.4, "below_conduction_band_eV": 0.18}]}, "ground_state": {"method": "r²SCAN", "program": "our DFT code", "energy_above_hull_meV_per_atom": 0, "magnetic_order": "none"}, "notes_on_the_results": {"notes": ["VASP then ran HSE06 on three of the defect's structures and on the perfect cell, with the atoms held. Those are the states that were stable in r²SCAN or might become so, and the hybrid hasn't tested any other charge. The valence-band top is the perfect cell's highest level, moved by r²SCAN's step from its k-point to the true top, and the gap of 3.6 eV is HSE06's by our DFT code.", "As the Fermi level rises through the gap, the defect's charge goes from +1 to 0, then −1. (+1/0) lies 2.98 eV above the valence-band top and 0.60 eV below the conduction-band bottom. (0/−1) lies 3.40 eV above the valence-band top and 0.18 eV below the conduction-band bottom.", "Counting from the valence-band top, the study from r²SCAN's energies, in the same gap, has (+1/0) at 2.49 eV; (0/−1) unsettled at 3.47 eV. That study's energy at a charge of 0 isn't plain r²SCAN's, whose self-interaction tends to spread a carrier. The trapped electron's energy is taken from its orbital, as calculated in the same structure without that carrier. Not all of that study's levels are settled.", "At a charge of +1, it has 9 O at 2.55 to 2.92 Å and 1 N at 3.11 Å, where Ag had 7 O at 2.41 to 3.11 Å and 1 N at 3.12 Å. At a charge of 0, with one unpaired electron and 51% of the atoms' spin on one N, it has 8 O at 2.49 to 2.86 Å and 1 N at 2.99 Å, where Ag had 6 O at 2.41 to 2.55 Å and 1 N at 3.12 Å. At a charge of −1, it has 10 O at 2.53 to 3.04 Å and 1 N at 3.06 Å, where Ag had 7 O at 2.41 to 3.11 Å (of which 1 O is now 3.09 Å away), and lies 0.9 Å off the site.", "At a charge of −1, HSE06 leaves a force of 1.0 eV/Å, net of any in the perfect cell, on an atom, so that state might gain up to some tenths of an eV by relaxing. With self-interaction taken out, the study in r²SCAN traps an electron 1.09 eV from the conduction-band bottom, at a charge of 0. Methods can differ by half an eV or more on such a carrier, even on one structure.", "At a charge of −1 the extra electrons spread widely from each of the search's usual starting structures that settled in PBEsol, whose conduction band lies too low. So four distorted starting structures were relaxed again at a k-point where that band lies 0.15 eV higher. The lowest structure that kept those electrons localised was relaxed in r²SCAN at the usual k-point, and kept them there too.", "In the study in r²SCAN, the last electron at a charge of −1 is bound hardly more deeply, if at all, than one that traps itself in the perfect crystal, which gains 0.35 eV with its self-interaction avoided. So it may belong or pass to the host, and that charge may not be stable. HSE06 often makes so wide a gap too narrow, by a few tenths of an eV or, in the widest, by over 2 eV, so levels may lie further from one edge or both than is given, and one just inside the true gap may be missed.", "Another form of this crystal is 4 meV per atom lower, so this one may be unstable to a distortion that this supercell can't hold."], "on_the_method": {"known_error": "Twenty donors' levels were 0.13 eV from measured ones on average, but the eight deeper than 0.1 eV were 0.3 off and the worst 1.2."}}, "run_times": {"this_property": ["Our DFT code, r²SCAN single point (10 atoms, 108 k-points): 4 s on 4 vCPUs (AMD EPYC).", "Our DFT code, HSE06 single point with band energies (10 atoms, 108 k-points, bands at 1 k-point): 16 s on 16 vCPUs (AMD EPYC).", "Our DFT code, r²SCAN single point with band energies (10 atoms, 196 k-points, bands at 4 k-points): 11 s on 4 vCPUs (Intel Xeon).", "Our DFT code, r²SCAN DFPT Γ-point phonons, permittivity and Born charges with their ground state (10 atoms, 128 k-points, further k-points of its own for the field's response): 27 s on 4 vCPUs (AMD EPYC 9R45).", "pydefect, finite-size charge corrections, 20 runs: 1 to 4 s each on 4 vCPUs, summing to 49 s.", "Its runs, timed or not, include those on the perfect crystal, and the semilocal search for the defect's structures."]}}